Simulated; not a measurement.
{"title": "On SrF₂(111), one Sr atom takes 1 CH₃COO in exchange for the surface's halide", "sort": "ligand exchange", "process": "A model of a step in thermal atomic layer etching. Materials and reagents are varied systematically, so this pair needn't be a known or workable etch.", "surface": "SrF₂(111). The reacting atom is one of the top Sr atoms, chosen for its low coordination. It starts with 7 F as neighbours, of which no F is terminal.", "notation": "Each energy is that of its equation's right side less the left, so it's negative where energy is released. What isn't in square brackets is a gas.", "series": [{"series": "On fluorides and fluorinated surfaces, a metal atom takes 1 CH₃COO in exchange for the surface's halide", "what_changes": "the surface", "here": "SrF₂(111)"}, {"series": "On the (111) face of a fluorite difluoride, a metal atom takes 1 CH₃COO in exchange for the surface's halide", "what_changes": "the compound", "here": "SrF₂"}, {"series": "On SrF₂(111), one Sr atom takes 1 of an anionic ligand in exchange for the surface's halide", "what_changes": "the ligand", "here": "CH₃COO"}, {"series": "On SrF₂(111), one Sr atom takes one CH₃COO after another", "what_changes": "their number", "here": 1}], "method": {"slab": "The slab was cut from the crystal, at r²SCAN+rVV10's lattice, as a stoichiometric and nonpolar one whose ending the learned potential PET-MAD chose. Both its sides were relaxed in r²SCAN+rVV10 before its lowest atoms were held. For this record DFT relaxed all but the 18 held atoms of the slab's 81 (Sr₂₇F₅₄), in a periodic cell of 12.23 by 12.23 Å at 60° (1.29 nm²) that is 27.5 Å high.", "dft": "Plane-wave PAW DFT in our DFT code, with a cutoff of 570 eV (around which the plane waves fade out), the Γ point alone, Gaussian smearing of 0.02 eV and a dipole correction. Each gas is one molecule in a box, at the same cutoff. Structures were converged on r²SCAN+rVV10's own forces, to 0.03 eV/Å unless a doubt says otherwise, by our optimiser, in which a learned potential only chooses the next point. Each energy is then a single point with a search for lower electronic states, magnetic ones included. The values in HSE06-D3(BJ), rev-vdW-DF2, RPBE and ωB97M-V are such single points on r²SCAN+rVV10's structures, and not those methods' own minima or saddles. RPBE has no dispersion term, so can put a state that dispersion binds, as it does a large adsorbed molecule, far too high.", "search": "Each changed surface was searched with the potential PET-MAD-S 1.6, learned from r²SCAN without spin, with D3(BJ) added, in 144 to 480 relaxations from random starts, short hot dynamics, ligands placed anew and hops of anions. Only forms in which every ligand is whole and bonded to the reacting atom, and no other metal atom has moved by over 1.6 Å, were counted. Those counts include a deeper search, from new starts and with more moves of anions, for the surface without its Sr atom and 2 F. The vacancy was also searched without the limit on moves, which gained 0.1 eV at most. Molecules' shapes and spins were searched with the learned potential OrbMol-v2. DFT relaxed the lowest one or few of each, and its own lowest is given. A lower form may exist.", "crystal": "The bulk crystal is SrF₂ in the space group Fm-3m, relaxed in r²SCAN+rVV10, with a 6×6×6 mesh of k-points."}, "known_errors": ["This sort missed our check against the temperatures at which chlorosilanes and TiCl₄ begin to etch fluoride powders, which tests only an order. Over 17 cases, the energy of an atom's whole removal from one flat face in r²SCAN+rVV10 put 28 of 38 like pairs (74%) in the measured order, where the mark was 75% and chance gives 50%. Those cases rest on seven slabs, and no other ligand or sort of surface was tested.", "A search with twice the effort and another seed led DFT to a form of one of the changed surfaces over 0.1 eV lower in 11 of 46 repeated cases (by up to 1.33 eV). Those repeats were made without any deeper search. On halides, slabs with 1.5 to 2.1 times the atoms changed 12 cases' energies by 0.076 eV on average (2.1% of their mean size), and by at most 0.22. VASP, on the same structures and where it found the same total moments, changed 26 cases' energies by 0.035 eV on average (1.3% of their mean size), and by at most 0.18. A finer k-mesh changed 24 cases' energies by 0.007 eV on average (0.2% of their mean size), and by at most 0.08.", "With two or more ligands on the atom, one search alone can miss a far lower form. ", "Molecules and crystals passed our check of the changes between like cases, against measured or tabulated enthalpies, which include the vibrations that these energies lack. r²SCAN+rVV10's mean errors, with their shares of the enthalpies' mean size, were 0.17 eV (5%) for 19 sublimations of halides, 0.10 eV (9%) for 13 gaseous dimers and adducts, 0.31 eV (33%) for 9 gas reactions that each exchange two to four F for Cl (half of it from InF₃ alone) and 0.33 eV (35%) for 4 reactions that form gaseous acetylacetonates. In the first two groups its values mostly lie above the enthalpies. On r²SCAN+rVV10's structures the four shares were 4, 8, 50 and 52% in HSE06-D3(BJ); 11, 10, 39 and 46% in rev-vdW-DF2; 43, 42, 41 and 53% in RPBE; 4, 5, 35 and 24% in ωB97M-V.", "Energies are electronic ones, extrapolated to no smearing, with no zero-point, thermal or entropy terms and no spin–orbit coupling. They hold for this slab and coverage, and the slab's size wasn't varied for this case.", "These are differences between minima. No barrier was calculated, nor any decomposition of the ligands, and each gas is the one written molecule, though some would condense or form larger ones."], "values": [{"quantity": "energy to take up the last ligand from its acid", "definition": "[the starting surface] + CH₃COOH → [the surface with 1 CH₃COO on its Sr atom and 1 F fewer] + HF", "eV": {"r²SCAN+rVV10": 0.21, "HSE06-D3(BJ)": 0.09, "rev-vdW-DF2": 0.23, "RPBE": 0.5, "ωB97M-V": 0.18}, "agreement": "The 4 methods with dispersion agree on the sign, and span 0.14 eV, or 67% of r²SCAN+rVV10's value. RPBE, without dispersion, has the same sign as r²SCAN+rVV10."}, {"quantity": "energy for the atom to leave with its ligands", "definition": "[the surface with 1 CH₃COO on its Sr atom and 1 F fewer] → [the surface without its Sr atom and 2 F] + SrF(CH₃COO)", "eV": {"r²SCAN+rVV10": 6.2, "HSE06-D3(BJ)": 6.16, "rev-vdW-DF2": 5.66, "RPBE": 4.31, "ωB97M-V": 6.29}, "agreement": "The 4 methods with dispersion agree on the sign, and span 0.63 eV, or 10% of r²SCAN+rVV10's value. RPBE, without dispersion, has the same sign as r²SCAN+rVV10."}, {"quantity": "energy for the atom to leave as its plain halide", "definition": "[the starting surface] → [the surface without its Sr atom and 2 F] + SrF₂", "eV": {"r²SCAN+rVV10": 6.8, "HSE06-D3(BJ)": 6.65, "rev-vdW-DF2": 6.22, "RPBE": 5.05, "ωB97M-V": 6.88}, "agreement": "The 4 methods with dispersion agree on the sign, and span 0.66 eV, or 10% of r²SCAN+rVV10's value. RPBE, without dispersion, has the same sign as r²SCAN+rVV10."}, {"quantity": "energy of the whole removal from this site", "definition": "[the starting surface] + CH₃COOH → [the surface without its Sr atom and 2 F] + SrF(CH₃COO) + HF", "eV": {"r²SCAN+rVV10": 6.41, "HSE06-D3(BJ)": 6.25, "rev-vdW-DF2": 5.9, "RPBE": 4.81, "ωB97M-V": 6.47}, "agreement": "The 4 methods with dispersion agree on the sign, and span 0.57 eV, or 9% of r²SCAN+rVV10's value. RPBE, without dispersion, has the same sign as r²SCAN+rVV10."}, {"quantity": "energy of the whole removal from the bulk crystal", "definition": "[one Sr atom's share of the bulk crystal] + CH₃COOH → SrF(CH₃COO) + HF", "eV": {"r²SCAN+rVV10": 4.25, "HSE06-D3(BJ)": 4.18, "rev-vdW-DF2": 3.88, "RPBE": 3.05, "ωB97M-V": 4.23}, "agreement": "The 4 methods with dispersion agree on the sign, and span 0.37 eV, or 9% of r²SCAN+rVV10's value. RPBE, without dispersion, has the same sign as r²SCAN+rVV10."}], "states": {"about": "All of these are r²SCAN+rVV10's, unless a key names another method. An atom's number is its place in the cell, and a bonded neighbour is any atom within about 1.3 times the sum of the covalent radii. A slab's gap and edges are those of the whole thin slab at its k-points, surface states and underside included, so they aren't the material's own. Where a molecule has no bound empty level, its LUMO is a state of its box. The dipole is the whole cell's, and is positive where its positive end is on top. Numbers differ from state to state. Positions are those of the reacting atom, its ligands and their bonded neighbours, or of the atoms around a vacancy, with the vacuum along +z.", "each": [{"state": "the starting surface", "formula": "Sr₂₇F₅₄", "bonded_neighbours_Å": {"Sr21": "F45 2.47, F70 2.49, F71 2.49, F65 2.49, F43 2.50, F63 2.50, F44 2.50"}, "bonds_that_tie_it_to_the_surface_Å": {"Sr21": [2.47, 2.49, 2.49, 2.49, 2.5, 2.5, 2.5]}, "bader_charges_e": {"Sr21": 1.72}, "gap_eV": {"r²SCAN+rVV10": 7.2, "HSE06-D3(BJ)": 8.32}, "band_edges_from_the_vacuum_eV": {"r²SCAN+rVV10": {"highest_filled": -8.15, "lowest_empty": -0.95}, "HSE06-D3(BJ)": {"highest_filled": -9.22, "lowest_empty": -0.9}}, "dipole_e_Å": 0.0, "positions_Å": "Sr21 10.19 3.53 13.45; F43 10.19 1.17 12.61; F44 12.23 4.70 12.61; F45 10.19 3.53 10.98; F63 8.15 4.70 12.61; F65 12.23 2.35 14.26; F70 10.19 5.88 14.25; F71 8.15 2.35 14.26"}, {"state": "the surface with 1 CH₃COO on its Sr atom and 1 F fewer", "formula": "Sr₂₇C₂H₃O₂F₅₃", "other_starts_relaxed_by_dft_lie_higher_by_eV": [0.0, 0.0, 0.0], "bonded_neighbours_Å": {"Sr21": "F62 2.46, F69 2.46, F44 2.46, F70 2.48, F64 2.48, F43 2.49, O84 2.59"}, "bonds_that_tie_it_to_the_surface_Å": {"Sr21": [2.46, 2.46, 2.46, 2.48, 2.48, 2.49]}, "ligands'_bonds_to_metal_atoms_Å": ["CH₃COO: O81–Sr27 2.56, C82–Sr27 3.12, O84–Sr21 2.59, O84–Sr25 2.59, O84–Sr27 2.95"], "rise_from_its_starting_place_Å": -0.02, "bader_charges_e": {"Sr21": 1.72, "O81": -1.28, "O84": -1.35, "sum over the ligands": -0.86}, "gap_eV": {"r²SCAN+rVV10": 5.48, "HSE06-D3(BJ)": 6.48}, "band_edges_from_the_vacuum_eV": {"r²SCAN+rVV10": {"highest_filled": -6.51, "lowest_empty": -1.03}, "HSE06-D3(BJ)": {"highest_filled": -7.45, "lowest_empty": -0.98}}, "dipole_e_Å": -0.06, "positions_Å": "Sr21 10.15 3.57 13.43; Sr25 14.30 3.57 13.43; Sr27 12.23 -0.09 13.53; F43 12.23 4.68 12.59; F44 10.18 3.53 10.96; F62 8.14 4.71 12.59; F64 10.25 1.21 12.66; F69 10.19 5.89 14.25; F70 8.15 2.37 14.25; O81 12.22 0.80 15.92; C82 12.23 2.03 15.81; C83 12.23 2.91 17.03; O84 12.23 2.63 14.66; H85 11.36 3.58 17.01; H86 13.11 3.56 17.02; H87 12.23 2.32 17.94"}, {"state": "CH₃COOH", "formula": "C₂H₄O₂", "bonded_neighbours_Å": {"H1": "O2 0.97"}, "bader_charges_e": {"H1": 0.59, "O5": -1.23}}, {"state": "HF", "formula": "HF", "bonded_neighbours_Å": {"H1": "F2 0.92"}, "bader_charges_e": {"H1": 0.72, "F2": -0.72}}, {"state": "the surface without its Sr atom and 2 F", "formula": "Sr₂₆F₅₂", "other_starts_relaxed_by_dft_lie_higher_by_eV": [0.28, 0.48], "bonded_neighbours_Å": {"F62": "Sr20 2.35, Sr19 2.44, Sr18 2.46", "F42": "Sr26 2.36, Sr23 2.44, Sr8 2.46", "F43": "Sr21 2.41, Sr24 2.41, Sr9 2.51", "F44": "Sr9 2.38, Sr18 2.38, Sr8 2.38", "F68": "Sr19 2.34, Sr23 2.34", "Sr20": "F62 2.35, F50 2.39, F51 2.41, F69 2.43, F52 2.46, F65 2.49", "Sr26": "F42 2.36, F50 2.38, F53 2.41, F63 2.43, F56 2.46, F65 2.48", "Sr24": "F58 2.36, F61 2.40, F43 2.41, F67 2.44, F56 2.46, F64 2.47"}, "gap_eV": {"r²SCAN+rVV10": 5.98, "HSE06-D3(BJ)": 7.01}, "dipole_e_Å": 0.24, "positions_Å": "Sr20 8.00 7.05 13.36; Sr24 8.29 14.25 13.37; Sr26 6.03 10.44 13.36; F42 4.12 11.61 12.62; F43 6.28 15.40 12.67; F44 10.20 3.54 10.73; F62 8.04 4.81 12.62; F68 7.66 2.07 14.63"}, {"state": "SrF(CH₃COO)", "formula": "SrC₂H₃O₂F", "bonded_neighbours_Å": {"Sr1": "F2 2.11, O3 2.42, O6 2.42, C4 2.76"}, "bader_charges_e": {"Sr1": 1.68, "F2": -0.84, "O3": -1.3, "O6": -1.3}, "homo_lumo_gap_eV": {"r²SCAN+rVV10": 5.22, "HSE06-D3(BJ)": 5.83}, "positions_Å": "Sr1 9.07 7.33 8.28; F2 8.30 7.73 6.36; O3 7.84 6.98 10.33; C4 8.31 8.05 10.84; C5 7.86 8.46 12.21; O6 9.12 8.80 10.21; H7 6.92 9.00 12.12; H8 7.68 7.58 12.83; H9 8.59 9.12 12.68"}, {"state": "SrF₂", "formula": "SrF₂", "bonded_neighbours_Å": {"Sr1": "F3 2.11, F2 2.11"}, "bader_charges_e": {"Sr1": 1.68, "F3": -0.84}}]}, "run_times": ["r²SCAN+rVV10 relaxation in our DFT code, with the learned potential PET-MAD choosing the steps, 11 runs (78 to 87 atoms): 25 to 108 s each on 16 vCPUs (AMD EPYC, Intel Xeon).", "r²SCAN+rVV10 single point in our DFT code, with a search for lower electronic states, 11 runs (78 to 87 atoms): 33 to 187 s each on 16 vCPUs (AMD EPYC, Intel Xeon).", "search for low forms with the learned potential PET-MAD and D3(BJ), 5 runs (78 to 87 atoms): 1,133 to 2,594 s each on 16 vCPUs (AMD EPYC, Intel Xeon).", "search for low forms with the learned potential PET-MAD and D3(BJ) (81 atoms): 1,567 s on 32 vCPUs (AMD EPYC).", "rev-vdW-DF2 single point in our DFT code, with a search for lower electronic states, 4 runs (78 to 87 atoms): 29 to 84 s each on 16 vCPUs (AMD EPYC).", "RPBE single point in our DFT code, with a search for lower electronic states, 4 runs (78 to 87 atoms): 20 to 41 s each on 16 vCPUs (AMD EPYC).", "HSE06-D3(BJ) single point in our DFT code, with a search for lower electronic states, 3 runs (78 to 81 atoms): 13 to 14 s each on one H200.", "ωB97M-V single point in our DFT code, with a search for lower electronic states, 2 runs (78 to 81 atoms): 20 to 23 s each on one H200.", "HSE06-D3(BJ) single point in our DFT code, with a search for lower electronic states (87 atoms): 18 s on one H100.", "ωB97M-V single point in our DFT code, with a search for lower electronic states, 2 runs (78 to 87 atoms): 22 to 34 s each on one H100.", "search for a molecule's low forms with the learned potential OrbMol-v2, 4 runs (2 to 9 atoms): 8 to 19 s each on 8 vCPUs (AMD EPYC, Intel Xeon).", "r²SCAN+rVV10 relaxation of a molecule in our DFT code, with the learned potential OrbMol-v2 choosing the steps, 4 runs (2 to 9 atoms): 12 to 30 s each on 16 vCPUs (AMD EPYC).", "r²SCAN+rVV10 single point of a molecule in our DFT code, with a search for lower electronic states, 4 runs (2 to 9 atoms): 29 to 76 s each on 8 vCPUs (AMD EPYC, AMD EPYC 9755).", "rev-vdW-DF2 single point of a molecule in our DFT code, with a search for lower electronic states, 4 runs (2 to 9 atoms): 18 to 48 s each on 8 vCPUs (AMD EPYC, AMD EPYC 9755).", "RPBE single point of a molecule in our DFT code, with a search for lower electronic states, 4 runs (2 to 9 atoms): 9 to 61 s each on 8 vCPUs (AMD EPYC, Intel Xeon).", "HSE06-D3(BJ) single point of a molecule in our DFT code, with a search for lower electronic states, 3 runs (2 to 8 atoms): 19 to 28 s each on 8 vCPUs (AMD EPYC).", "ωB97M-V single point of a molecule in our DFT code, with a search for lower electronic states, 3 runs (2 to 8 atoms): 66 to 117 s each on 8 vCPUs (AMD EPYC).", "HSE06-D3(BJ) single point of a molecule in our DFT code, with a search for lower electronic states (9 atoms): 11 s on one H100.", "ωB97M-V single point of a molecule in our DFT code, with a search for lower electronic states (9 atoms): 24 s on one H100.", "r²SCAN+rVV10 single point of the bulk crystal in our DFT code, with a search for lower electronic states (3 atoms): 4 s on 16 vCPUs (AMD EPYC).", "rev-vdW-DF2 single point of the bulk crystal in our DFT code, with a search for lower electronic states (3 atoms): 4 s on 16 vCPUs (AMD EPYC).", "RPBE single point of the bulk crystal in our DFT code, with a search for lower electronic states (3 atoms): 3 s on 16 vCPUs (AMD EPYC).", "HSE06-D3(BJ) single point of the bulk crystal in our DFT code, with a search for lower electronic states (3 atoms): 30 s on 16 vCPUs (AMD EPYC).", "ωB97M-V single point of the bulk crystal in our DFT code, with a search for lower electronic states (3 atoms): 18 s on one H200."]}